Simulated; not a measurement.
{"material": "amorphous Al₀.₆Si₀.₄O₀.₃₈N₀.₈₈ on GaSb", "family": "amorphous insulators on silicon, germanium and other cubic channels", "design": {"channel": "GaSb", "host": "Al", "guest": "Si", "share": 0.4, "nitrogen": 0.7}, "what": "one cell of amorphous Al₀.₆Si₀.₄O₀.₃₈N₀.₈₈", "formula": "Al35N51O22Si23", "method": "Quenched from the melt with the learned potential PET-MAD, which also gave the vibrations, and relaxed with its cell in r²SCAN (our DFT code). The gap with vibrations is from one snapshot, so its difference from the gap at rest is noisy. A gap is at Γ. It passes over one filled level for every 20 anions, and up to as many empty ones that are spread over fewer than ten atoms. The optical permittivity is from r²SCAN in VASP.", "check_against_measurements": {"summary": "This method failed its check, against internal photoemission from one group on 12 channels and photoemission from seven groups on silicon. Between channels, a change in the insulator's conduction edge over the channel's valence edge was 0.68 eV off (root mean square), where 0.5 was allowed and predicting no change gives 0.70. A change of insulator was 0.69 eV off for electrons, against 0.64, and 0.87 for holes, against 0.92. Without silica, both were about twice as far off as predicting no change. Against internal photoemission, the conduction edges of insulators other than silica lay 0.5 eV too low on silicon, on average, and 0.5 eV too high on germanium. Barriers for holes were 0.7 eV too high on average, and Al₂O₃'s and HfO₂'s on silicon 0.9 to 2.3 eV too high. Nine of the alloy channels weren't compared, SiGe among them. The channel's gap, which the barrier for electrons subtracts, is unchecked, as are the density, the permittivity and the bonds.", "properties": {}}, "caveats": ["By our own rule, a cell is partly crystallised if its cations' strongest Bragg peak is over half a perfect crystal's. Glassy ones have 0.15 to 0.4 of it, and some lie between.", "The hybrid's gaps of these glasses can miss those of real films by about 2 eV either way. Silica's is 9.9 eV against a measured 8.9 (Afanas'ev and Stesmans, 2000)."], "quench_ps": 13.8, "partly_crystallised": false, "density_g_cm3": 2.955, "optical_permittivity_zz": 3.682, "gap_ev": {"r2scan": 3.212, "hse06": 4.069, "dielectric_dependent_pbe0": 4.997, "dielectric_dependent_pbe0_with_vibrations": 4.942}, "cations": {"Al": {"anions_around": 4.114, "median_bond_angstrom": 1.872}, "Si": {"anions_around": 4.043, "median_bond_angstrom": 1.723}}, "largest_force_left_ev_angstrom": 0.02, "structure_from_learned_potential": {"lattice_angstrom": [[11.44, 0.0, 0.0], [0.0, 11.44, 0.0], [0.0, 0.0, 11.44]], "sites_fractional": [["O", 0.8336, 0.8625, 0.5149], ["N", 0.4248, 0.4382, 0.2434], ["Al", 0.5653, 0.9423, 0.8745], ["N", 0.4519, 0.3795, 0.7454], ["O", 0.5537, 0.0417, 0.9853], ["Al", 0.6807, 0.8933, 0.2276], ["O", 0.9324, 0.0369, 0.4229], ["Si", 0.3288, 0.8184, 0.6431], ["N", 0.2357, 0.2982, 0.6251], ["Al", 0.7951, 0.0938, 0.4925], ["N", 0.3207, 0.588, 0.3971], ["Al", 0.0209, 0.5664, 0.4233], ["O", 0.8063, 0.2291, 0.4176], ["Al", 0.8731, 0.9203, 0.6649], ["O", 0.6207, 0.0384, 0.2259], ["Al", 0.2932, 0.9957, 0.8618], ["N", 0.9762, 0.3256, 0.6059], ["Si", 0.355, 0.3917, 0.6279], ["Al", 0.0531, 0.9311, 0.0218], ["N", 0.5517, 0.2303, 0.3535], ["Al", 0.4419, 0.2799, 0.2172], ["Al", 0.2106, 0.9607, 0.1882], ["Al", 0.4199, 0.7571, 0.8798], ["Al", 0.8202, 0.7198, 0.5782], ["O", 0.415, 0.5986, 0.9104], ["O", 0.8166, 0.8902, 0.2888], ["Al", 0.4235, 0.8488, 0.3664], ["N", 0.0412, 0.6396, 0.7927], ["N", 0.8414, 0.457, 0.7526], ["Si", 0.827, 0.5077, 0.2779], ["Al", 0.1915, 0.262, 0.2904], ["N", 0.1386, 0.4884, 0.5046], ["N", 0.5993, 0.6245, 0.1155], ["N", 0.1314, 0.5938, 0.0185], ["N", 0.5866, 0.7721, 0.8935], ["N", 0.4131, 0.8854, 0.5341], ["O", 0.701, 0.8349, 0.0923], ["N", 0.3092, 0.4286, 0.9834], ["Al", 0.5401, 0.0136, 0.588], ["Al", 0.8327, 0.5219, 0.0041], ["Si", 0.0244, 0.3148, 0.9273], ["Si", 0.7872, 0.3475, 0.8443], ["N", 0.0331, 0.8228, 0.3832], ["Si", 0.4347, 0.2427, 0.4526], ["Si", 0.2399, 0.1566, 0.0084], ["Al", 0.7066, 0.3236, 0.1032], ["Al", 0.9486, 0.1955, 0.7036], ["N", 0.6494, 0.0321, 0.467], ["N", 0.6012, 0.0147, 0.7329], ["N", 0.8923, 0.5341, 0.1503], ["N", 0.261, 0.8485, 0.3155], ["N", 0.4327, 0.1365, 0.5517], ["N", 0.3152, 0.2309, 0.1153], ["Si", 0.1089, 0.702, 0.9164], ["Al", 0.9412, 0.296, 0.3639], ["Si", 0.111, 0.3456, 0.542], ["N", 0.2898, 0.1843, 0.8621], ["O", 0.9699, 0.4462, 0.9501], ["N", 0.0921, 0.2536, 0.4187], ["O", 0.4115, 0.9085, 0.8883], ["Si", 0.673, 0.5671, 0.4686], ["N", 0.1327, 0.101, 0.2424], ["Si", 0.5681, 0.078, 0.3551], ["N", 0.7829, 0.6598, 0.9358], ["Si", 0.8491, 0.1253, 0.9728], ["Al", 0.6865, 0.6811, 0.7919], ["Si", 0.2307, 0.3529, 0.0855], ["O", 0.4344, 0.0117, 0.3471], ["Si", 0.4329, 0.4922, 0.3866], ["Si", 0.0263, 0.1543, 0.1436], ["N", 0.0281, 0.883, 0.6502], ["O", 0.3335, 0.6158, 0.1239], ["Al", 0.9011, 0.7393, 0.8536], ["N", 0.6996, 0.4276, 0.5306], ["N", 0.5502, 0.5742, 0.3917], ["N", 0.212, 0.7344, 0.5715], ["N", 0.7323, 0.4049, 0.9705], ["O", 0.256, 0.7239, 0.9112], ["N", 0.2586, 0.9327, 0.7182], ["N", 0.1787, 0.0101, 0.5043], ["N", 0.1112, 0.2498, 0.0355], ["Si", 0.1827, 0.2346, 0.7512], ["N", 0.0928, 0.1181, 0.7208], ["Al", 0.0809, 0.0912, 0.4037], ["Al", 0.6862, 0.3247, 0.3937], ["Al", 0.8675, 0.4483, 0.5877], ["Al", 0.0502, 0.54, 0.1479], ["N", 0.1005, 0.8551, 0.1484], ["N", 0.7585, 0.6183, 0.3496], ["N", 0.9049, 0.2373, 0.874], ["O", 0.4115, 0.7328, 0.7248], ["N", 0.3271, 0.5358, 0.644], ["Al", 0.3754, 0.3275, 0.8744], ["Al", 0.4413, 0.5649, 0.7518], ["N", 0.7619, 0.1791, 0.0736], ["Al", 0.0017, 0.4823, 0.788], ["N", 0.1052, 0.6264, 0.2778], ["N", 0.9454, 0.6231, 0.5592], ["Al", 0.169, 0.8523, 0.4595], ["O", 0.5628, 0.8086, 0.2977], ["N", 0.9652, 0.0628, 0.0443], ["O", 0.9526, 0.2457, 0.2188], ["Al", 0.3387, 0.0279, 0.489], ["Si", 0.2801, 0.5855, 0.9884], ["O", 0.3332, 0.2331, 0.346], ["N", 0.1105, 0.35, 0.8146], ["Al", 0.6191, 0.1197, 0.0877], ["N", 0.8086, 0.7826, 0.7299], ["O", 0.681, 0.6647, 0.5707], ["Si", 0.1138, 0.7748, 0.265], ["N", 0.2185, 0.011, 0.0135], ["O", 0.5986, 0.553, 0.7481], ["O", 0.5576, 0.2637, 0.1149], ["Si", 0.1322, 0.9879, 0.6566], ["Si", 0.7131, 0.11, 0.7541], ["Al", 0.0545, 0.7184, 0.6489], ["Si", 0.2501, 0.5866, 0.5289], ["N", 0.0191, 0.8193, 0.9212], ["Si", 0.9059, 0.8928, 0.3933], ["O", 0.7793, 0.0487, 0.8726], ["Al", 0.4692, 0.5374, 0.1234], ["N", 0.8319, 0.0839, 0.6529], ["N", 0.4299, 0.383, 0.4961], ["Al", 0.6188, 0.66, 0.2742], ["Al", 0.6201, 0.3989, 0.6918], ["N", 0.1705, 0.4131, 0.2054], ["N", 0.6936, 0.2625, 0.7597], ["O", 0.7262, 0.3924, 0.2525], ["Si", 0.6651, 0.7216, 0.0163], ["N", 0.917, 0.4498, 0.3827], ["Al", 0.2525, 0.5509, 0.258]]}, "structure_after_r2scan": {"lattice_angstrom": [[11.579, -0.027, 0.143], [-0.027, 11.338, 0.129], [0.143, 0.129, 11.375]], "sites_fractional": [["O", 0.8364, 0.8644, 0.5149], ["N", 0.4227, 0.4436, 0.2384], ["Al", 0.5629, 0.9442, 0.88], ["N", 0.4533, 0.3794, 0.7418], ["O", 0.5488, 0.0376, 0.9945], ["Al", 0.6877, 0.8936, 0.231], ["O", 0.9353, 0.0398, 0.4241], ["Si", 0.3267, 0.8168, 0.6435], ["N", 0.2362, 0.298, 0.6234], ["Al", 0.7945, 0.0912, 0.4946], ["N", 0.3203, 0.5902, 0.3937], ["Al", 0.0226, 0.5658, 0.4241], ["O", 0.8057, 0.2294, 0.4214], ["Al", 0.8738, 0.9191, 0.6651], ["O", 0.6269, 0.0378, 0.2298], ["Al", 0.2919, 0.9943, 0.8613], ["N", 0.9753, 0.3199, 0.5994], ["Si", 0.3561, 0.391, 0.6252], ["Al", 0.0502, 0.9286, 0.023], ["N", 0.5538, 0.2315, 0.3542], ["Al", 0.4393, 0.2833, 0.2136], ["Al", 0.2105, 0.9601, 0.1832], ["Al", 0.4238, 0.7566, 0.8787], ["Al", 0.8201, 0.7188, 0.578], ["O", 0.4187, 0.5984, 0.9143], ["O", 0.8233, 0.894, 0.2885], ["Al", 0.4247, 0.8502, 0.3646], ["N", 0.0393, 0.6407, 0.7917], ["N", 0.8446, 0.4556, 0.7492], ["Si", 0.8276, 0.5072, 0.2796], ["Al", 0.1961, 0.2583, 0.2857], ["N", 0.1384, 0.4902, 0.5077], ["N", 0.5971, 0.6281, 0.1166], ["N", 0.1291, 0.5927, 0.0186], ["N", 0.5879, 0.7751, 0.896], ["N", 0.4114, 0.8837, 0.5329], ["O", 0.7062, 0.8364, 0.0941], ["N", 0.2999, 0.4304, 0.9739], ["Al", 0.5389, 0.0162, 0.5924], ["Al", 0.8347, 0.5214, 0.007], ["Si", 0.0216, 0.3139, 0.926], ["Si", 0.7881, 0.3475, 0.8457], ["N", 0.0379, 0.8277, 0.3841], ["Si", 0.4347, 0.2424, 0.4505], ["Si", 0.2376, 0.1576, 0.0068], ["Al", 0.7055, 0.3226, 0.1066], ["Al", 0.949, 0.1932, 0.7037], ["N", 0.6492, 0.0328, 0.471], ["N", 0.6002, 0.0181, 0.7369], ["N", 0.8956, 0.5336, 0.1514], ["N", 0.2636, 0.8503, 0.3114], ["N", 0.4309, 0.1356, 0.5532], ["N", 0.3112, 0.2339, 0.1119], ["Si", 0.1065, 0.7005, 0.914], ["Al", 0.9434, 0.2944, 0.3698], ["Si", 0.1128, 0.3441, 0.5405], ["N", 0.2863, 0.1856, 0.8591], ["O", 0.9677, 0.4453, 0.9485], ["N", 0.0967, 0.2542, 0.4164], ["O", 0.4104, 0.9085, 0.8876], ["Si", 0.6709, 0.5674, 0.4687], ["N", 0.1321, 0.0995, 0.2413], ["Si", 0.5711, 0.0786, 0.3572], ["N", 0.782, 0.6605, 0.9381], ["Si", 0.8479, 0.1227, 0.9766], ["Al", 0.6871, 0.6807, 0.7959], ["Si", 0.2246, 0.3548, 0.0806], ["O", 0.4389, 0.0135, 0.3474], ["Si", 0.4324, 0.4951, 0.3827], ["Si", 0.0243, 0.1529, 0.1469], ["N", 0.0268, 0.8836, 0.6521], ["O", 0.3286, 0.6177, 0.1193], ["Al", 0.9015, 0.7393, 0.8532], ["N", 0.6973, 0.4265, 0.5328], ["N", 0.549, 0.5749, 0.3952], ["N", 0.2117, 0.7346, 0.5716], ["N", 0.7343, 0.4056, 0.9723], ["O", 0.2541, 0.7183, 0.9023], ["N", 0.2556, 0.9294, 0.72], ["N", 0.1814, 0.0107, 0.5048], ["N", 0.1088, 0.2499, 0.0347], ["Si", 0.1805, 0.2344, 0.7505], ["N", 0.0921, 0.1165, 0.7228], ["Al", 0.0834, 0.0908, 0.4044], ["Al", 0.6858, 0.323, 0.3973], ["Al", 0.8684, 0.4456, 0.5823], ["Al", 0.051, 0.5396, 0.1516], ["N", 0.1025, 0.8522, 0.147], ["N", 0.756, 0.6179, 0.3464], ["N", 0.9039, 0.2353, 0.8749], ["O", 0.4122, 0.7323, 0.724], ["N", 0.3289, 0.5361, 0.6424], ["Al", 0.3729, 0.3281, 0.8714], ["Al", 0.4423, 0.5644, 0.7495], ["N", 0.7606, 0.1775, 0.0766], ["Al", 0.9997, 0.4834, 0.7865], ["N", 0.1059, 0.6247, 0.2807], ["N", 0.9462, 0.6255, 0.5568], ["Al", 0.174, 0.8542, 0.4563], ["O", 0.5652, 0.8098, 0.2991], ["N", 0.9638, 0.0615, 0.0481], ["O", 0.952, 0.2438, 0.2235], ["Al", 0.3405, 0.028, 0.4886], ["Si", 0.2758, 0.5861, 0.9849], ["O", 0.3364, 0.231, 0.342], ["N", 0.1054, 0.3498, 0.8095], ["Al", 0.6186, 0.1179, 0.0898], ["N", 0.8086, 0.7803, 0.7299], ["O", 0.6824, 0.6655, 0.5683], ["Si", 0.1161, 0.7738, 0.266], ["N", 0.2181, 0.0109, 0.0132], ["O", 0.5988, 0.5539, 0.7514], ["O", 0.5571, 0.262, 0.116], ["Si", 0.132, 0.9863, 0.6582], ["Si", 0.7136, 0.1097, 0.7581], ["Al", 0.053, 0.7193, 0.6452], ["Si", 0.2508, 0.5869, 0.5284], ["N", 0.0177, 0.8184, 0.9214], ["Si", 0.9108, 0.8958, 0.3926], ["O", 0.7768, 0.047, 0.8784], ["Al", 0.4663, 0.5461, 0.1146], ["N", 0.8318, 0.0825, 0.6557], ["N", 0.4266, 0.3829, 0.491], ["Al", 0.618, 0.66, 0.2736], ["Al", 0.6207, 0.3993, 0.6936], ["N", 0.1696, 0.4129, 0.2039], ["N", 0.6944, 0.2633, 0.7639], ["O", 0.7282, 0.3918, 0.2545], ["Si", 0.6667, 0.7253, 0.0182], ["N", 0.9158, 0.4505, 0.3869], ["Al", 0.2541, 0.5485, 0.2563]]}, "run_times": ["r²SCAN and HSE06 on the channel's crystal in our DFT code (8 atoms): 64 s on 16 vCPUs (AMD EPYC).", "melt, quench and vibrations of the glass with PET-MAD, 6 runs (131 atoms): 1,250 to 4,583 s each on 4 vCPUs (AMD EPYC, Intel Xeon).", "r²SCAN relaxation of the glass in our DFT code, 6 runs (131 atoms): 103 to 404 s each on 16 vCPUs (AMD EPYC, Intel Xeon).", "levels of the glass in our DFT code, once with HSE06 and twice with dielectric-dependent PBE0, 6 runs (131 atoms): 139 to 274 s each on 16 vCPUs (AMD EPYC).", "melt and quench of the insulator on the channel with PET-MAD, 10 runs (300 atoms): 1,327 to 4,661 s each on 16 vCPUs (AMD EPYC).", "r²SCAN relaxation of the stack in our DFT code, 10 runs (300 atoms): 220 to 861 s each on 16 vCPUs (AMD EPYC, Intel Xeon)."]}